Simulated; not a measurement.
{"series": "a molecule that passivates one dangling bond and frees an H atom (at H94, a dangling bond on Ge, backed by three Ge) in a stack of HfO₂ on Ge(001), by the molecule", "what_changes": "the molecule", "about": "These values are gathered from the members' own records, and the series may have further members that aren't given here. A pair of members is compared in the methods that have both. The methods disagree on it if two put it in opposite orders, each by more than any stated margin, and it's otherwise too close to tell if one is within that margin. Signs are counted likewise. A percentage is null where the mean size is within the margin. Agreement between methods doesn't show that they're right.", "quantities": [{"quantity": "the barrier from the start, in eV", "methods_and_checks": ["Plane-wave PAW DFT, with waves that fade out about a cutoff of 510 eV and end at 561, the one k-point (¼, ¼, ¼) and 0.01 eV of Gaussian smearing. A learned potential proposed each route, and r²SCAN and HSE06 each relaxed its ends and its elastic band, unless a member's note says otherwise. The other hybrids are single points on HSE06's path, and the other functionals on r²SCAN's. Each member has its own lowest route, so the partner atoms can differ, as well as what the series changes. A route has a start and an end. Each is this route's own local minimum, with the reactants or the products side by side, and their lowest form can lie well under it. A site alone was relaxed once from the clean stack's structure, with no search for lower forms. Against 10 measured activation energies of H₂'s reaction with dangling bonds and of the H's loss, with zero-point terms, HSE06 was 0.35 eV off on average (16% of their size). That missed our marks, but beat predicting no change between like cases. The others' mean misses were: HISS 0.36 eV (17%), r²SCAN 0.39 eV (18%). At the Si and Ge of a channel, its barriers counted from H₂ in the gas were on average 0.33 eV too low (21%), and its energies to free an H atom 0.48 eV too high (18%). Some of the measured barriers count from H₂ dissolved in the oxide, which could move that first error by 0.1 eV (6%) either way. Those are all in Si, SiGe, SiC or SiO₂, and no other material's, passivant's or step's energy was checked."], "members": [{"member": "HCl", "note": "In HSE06 and r²SCAN the H that is given off ends bonded to Ge81 and Hf122, and not as a free atom. In HSE06 and r²SCAN the program warned that an end may lie above its minimum, which would make the barrier from it too low. In HSE06 the path passes a well of at least 0.50 eV, so it is more than one step, and only one of its tops was climbed. In HSE06 the path dips at least 0.34 eV under its start on that side of the top, so the barrier from that dip is higher. In r²SCAN the path passes a well of at least 0.53 eV, so it is more than one step, and only one of its tops was climbed. In r²SCAN the path dips at least 0.42 eV under its start on that side of the top, so the barrier from that dip is higher.", "HSE06": 0.58, "HISS": 0.64, "LC-ωPBE": 0.72, "r²SCAN": 0.52, "r²SCAN+rVV10": 0.54, "RPBE": 0.6}, {"member": "H₂", "note": "In HSE06 and r²SCAN the H that is given off ends bonded to Ge82, and not as a free atom. The two paths differ in whether O125–Hf166, O150–Hf197, O150–Hf202, O111–Hf160 and O125–Hf202 change, so some of the functionals' spread may come from that.", "HSE06": 1.31, "HISS": 1.59, "LC-ωPBE": 1.97}, {"member": "H₂O", "note": "In HSE06 and r²SCAN the H that is given off ends bonded to O146, and not as a free atom. In HSE06 an atom over 5 Å away moves by over 0.4 Å between the ends, so the energies may include a change in the stack itself. The two paths differ in whether Hf119–O190, Hf128–O196, O150–Hf197, O150–Hf202, O151–Hf177, O111–Hf160, O116–Hf188 and Hf119–O148 change, so some of the functionals' spread may come from that.", "HSE06": 0.8, "HISS": 0.92, "LC-ωPBE": 1.08, "r²SCAN": 0.79, "r²SCAN+rVV10": 0.76, "RPBE": 0.63}], "agreement": {"margin": 0.05, "all methods": {"on_each_member's_sign": {"agree": 3, "disagree": 0}, "on_each_pair's_order": {"agree": 2, "disagree": 0, "too_close_to_tell": 1}}, "HISS against HSE06": {"on_each_member's_sign": {"agree": 3, "disagree": 0}, "on_each_pair's_order": {"agree": 3, "disagree": 0}, "mean_difference": 0.153, "mean_absolute_difference_as_percent_of_the_mean_size": 17.1, "mean_absolute_difference_in_changes_between_members_as_percent_of_their_mean_size": 30.1}, "LC-ωPBE against HSE06": {"on_each_member's_sign": {"agree": 3, "disagree": 0}, "on_each_pair's_order": {"agree": 3, "disagree": 0}, "mean_difference": 0.36, "mean_absolute_difference_as_percent_of_the_mean_size": 40.1, "mean_absolute_difference_in_changes_between_members_as_percent_of_their_mean_size": 71.2}, "r²SCAN against HSE06": {"on_each_member's_sign": {"agree": 2, "disagree": 0}, "on_each_pair's_order": {"agree": 1, "disagree": 0}, "mean_difference": -0.035, "mean_absolute_difference_as_percent_of_the_mean_size": 5.1, "mean_absolute_difference_in_changes_between_members_as_percent_of_their_mean_size": 22.7}, "r²SCAN+rVV10 against HSE06": {"on_each_member's_sign": {"agree": 2, "disagree": 0}, "on_each_pair's_order": {"agree": 1, "disagree": 0}, "mean_difference": -0.04, "mean_absolute_difference_as_percent_of_the_mean_size": 5.8, "mean_absolute_difference_in_changes_between_members_as_percent_of_their_mean_size": 0.0}, "RPBE against HSE06": {"on_each_member's_sign": {"agree": 2, "disagree": 0}, "on_each_pair's_order": {"agree": 0, "disagree": 0, "too_close_to_tell": 1}, "mean_difference": -0.075, "mean_absolute_difference_as_percent_of_the_mean_size": 13.8, "mean_absolute_difference_in_changes_between_members_as_percent_of_their_mean_size": 86.4}}}, {"quantity": "the reverse barrier, in eV", "methods_and_checks": ["Plane-wave PAW DFT, with waves that fade out about a cutoff of 510 eV and end at 561, the one k-point (¼, ¼, ¼) and 0.01 eV of Gaussian smearing. A learned potential proposed each route, and r²SCAN and HSE06 each relaxed its ends and its elastic band, unless a member's note says otherwise. The other hybrids are single points on HSE06's path, and the other functionals on r²SCAN's. Each member has its own lowest route, so the partner atoms can differ, as well as what the series changes. A route has a start and an end. Each is this route's own local minimum, with the reactants or the products side by side, and their lowest form can lie well under it. A site alone was relaxed once from the clean stack's structure, with no search for lower forms. Against 10 measured activation energies of H₂'s reaction with dangling bonds and of the H's loss, with zero-point terms, HSE06 was 0.35 eV off on average (16% of their size). That missed our marks, but beat predicting no change between like cases. The others' mean misses were: HISS 0.36 eV (17%), r²SCAN 0.39 eV (18%). At the Si and Ge of a channel, its barriers counted from H₂ in the gas were on average 0.33 eV too low (21%), and its energies to free an H atom 0.48 eV too high (18%). Some of the measured barriers count from H₂ dissolved in the oxide, which could move that first error by 0.1 eV (6%) either way. Those are all in Si, SiGe, SiC or SiO₂, and no other material's, passivant's or step's energy was checked."], "members": [{"member": "HCl", "note": "In HSE06 and r²SCAN the H that is given off ends bonded to Ge81 and Hf122, and not as a free atom. In HSE06 and r²SCAN the program warned that an end may lie above its minimum, which would make the barrier from it too low. In HSE06 the path passes a well of at least 0.50 eV, so it is more than one step, and only one of its tops was climbed. In HSE06 the path dips at least 0.34 eV under its start on that side of the top, so the barrier from that dip is higher. In r²SCAN the path passes a well of at least 0.53 eV, so it is more than one step, and only one of its tops was climbed. In r²SCAN the path dips at least 0.42 eV under its start on that side of the top, so the barrier from that dip is higher.", "HSE06": 0.45, "HISS": 0.51, "LC-ωPBE": 0.61, "r²SCAN": 0.45, "r²SCAN+rVV10": 0.45, "RPBE": 0.42}, {"member": "H₂O", "note": "In HSE06 and r²SCAN the H that is given off ends bonded to O146, and not as a free atom. In HSE06 an atom over 5 Å away moves by over 0.4 Å between the ends, so the energies may include a change in the stack itself. The two paths differ in whether Hf119–O190, Hf128–O196, O150–Hf197, O150–Hf202, O151–Hf177, O111–Hf160, O116–Hf188 and Hf119–O148 change, so some of the functionals' spread may come from that.", "r²SCAN": 0.11, "r²SCAN+rVV10": 0.11, "RPBE": 0.08}], "agreement": {"margin": 0.05, "all methods": {"on_each_member's_sign": {"agree": 2, "disagree": 0}, "on_each_pair's_order": {"agree": 1, "disagree": 0}}, "r²SCAN+rVV10 against r²SCAN": {"on_each_member's_sign": {"agree": 2, "disagree": 0}, "on_each_pair's_order": {"agree": 1, "disagree": 0}, "mean_difference": 0.0, "mean_absolute_difference_as_percent_of_the_mean_size": 0.0, "mean_absolute_difference_in_changes_between_members_as_percent_of_their_mean_size": 0.0}, "RPBE against r²SCAN": {"on_each_member's_sign": {"agree": 2, "disagree": 0}, "on_each_pair's_order": {"agree": 1, "disagree": 0}, "mean_difference": -0.03, "mean_absolute_difference_as_percent_of_the_mean_size": 10.7, "mean_absolute_difference_in_changes_between_members_as_percent_of_their_mean_size": 0.0}}}, {"quantity": "the reaction energy, in eV", "methods_and_checks": ["Plane-wave PAW DFT, with waves that fade out about a cutoff of 510 eV and end at 561, the one k-point (¼, ¼, ¼) and 0.01 eV of Gaussian smearing. A learned potential proposed each route, and r²SCAN and HSE06 each relaxed its ends and its elastic band, unless a member's note says otherwise. The other hybrids are single points on HSE06's path, and the other functionals on r²SCAN's. Each member has its own lowest route, so the partner atoms can differ, as well as what the series changes. A route has a start and an end. Each is this route's own local minimum, with the reactants or the products side by side, and their lowest form can lie well under it. A site alone was relaxed once from the clean stack's structure, with no search for lower forms. Against 10 measured activation energies of H₂'s reaction with dangling bonds and of the H's loss, with zero-point terms, HSE06 was 0.35 eV off on average (16% of their size). That missed our marks, but beat predicting no change between like cases. The others' mean misses were: HISS 0.36 eV (17%), r²SCAN 0.39 eV (18%). At the Si and Ge of a channel, its barriers counted from H₂ in the gas were on average 0.33 eV too low (21%), and its energies to free an H atom 0.48 eV too high (18%). Some of the measured barriers count from H₂ dissolved in the oxide, which could move that first error by 0.1 eV (6%) either way. Those are all in Si, SiGe, SiC or SiO₂, and no other material's, passivant's or step's energy was checked."], "members": [{"member": "HCl", "note": "In HSE06 and r²SCAN the H that is given off ends bonded to Ge81 and Hf122, and not as a free atom. In HSE06 and r²SCAN the program warned that an end may lie above its minimum, which would make the barrier from it too low. In HSE06 the path passes a well of at least 0.50 eV, so it is more than one step, and only one of its tops was climbed. In HSE06 the path dips at least 0.34 eV under its start on that side of the top, so the barrier from that dip is higher. In r²SCAN the path passes a well of at least 0.53 eV, so it is more than one step, and only one of its tops was climbed. In r²SCAN the path dips at least 0.42 eV under its start on that side of the top, so the barrier from that dip is higher.", "HSE06": 0.13, "HISS": 0.13, "LC-ωPBE": 0.12, "r²SCAN": 0.08, "r²SCAN+rVV10": 0.09, "RPBE": 0.18}, {"member": "H₂O", "note": "In HSE06 and r²SCAN the H that is given off ends bonded to O146, and not as a free atom. In HSE06 an atom over 5 Å away moves by over 0.4 Å between the ends, so the energies may include a change in the stack itself. The two paths differ in whether Hf119–O190, Hf128–O196, O150–Hf197, O150–Hf202, O151–Hf177, O111–Hf160, O116–Hf188 and Hf119–O148 change, so some of the functionals' spread may come from that.", "r²SCAN": 0.68, "r²SCAN+rVV10": 0.66, "RPBE": 0.55}], "agreement": {"margin": 0.05, "all methods": {"on_each_member's_sign": {"agree": 2, "disagree": 0}, "on_each_pair's_order": {"agree": 1, "disagree": 0}}, "r²SCAN+rVV10 against r²SCAN": {"on_each_member's_sign": {"agree": 2, "disagree": 0}, "on_each_pair's_order": {"agree": 1, "disagree": 0}, "mean_difference": -0.005, "mean_absolute_difference_as_percent_of_the_mean_size": 3.9, "mean_absolute_difference_in_changes_between_members_as_percent_of_their_mean_size": 5.0}, "RPBE against r²SCAN": {"on_each_member's_sign": {"agree": 2, "disagree": 0}, "on_each_pair's_order": {"agree": 1, "disagree": 0}, "mean_difference": -0.015, "mean_absolute_difference_as_percent_of_the_mean_size": 30.3, "mean_absolute_difference_in_changes_between_members_as_percent_of_their_mean_size": 38.3}}}]}